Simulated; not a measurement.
{"film": "amorphous InGaZnO₄ of low density (4.75 g/cm³)", "defect": "an oxygen vacancy", "method": "Plane-wave PAW DFT in VASP 6.6.1, with the potentials In_d, Ga_d_GW, Zn, O and H, at 450 eV, in a periodic amorphous cell of about 72 metal atoms, made self-consistent at the one k-point (¼, ¼, ¼). Each run begins with a rough one in PBEsol, which in a charged cell gives a BRMIX warning, as it starts from neutral atoms. Every run is a single point at a structure that r²SCAN relaxed in our DFT code, in a cell that a learned potential had quenched. A defect's structure is a minimum from a search about one site. It needn't be the lowest there, nor its charge the stable one. The cell has one defect for about 100 O, and a uniform background cancels any charge. Its O are matched to the perfect film's by the least movement, which also names any vacant site, and a distance from the defect is from the nearest of that site and its H. r²SCAN and LAK are meta-GGAs, and HSE06 is a screened hybrid. A shift is a core electron's binding energy, as XPS sees it, less its element's mean in the perfect cell. An initial-state shift has no hole, and is that of the depth of r²SCAN's 1s level, for the metals too. A shift with the hole comes from the cost in total energy of taking an electron from one atom's O 1s, In 3d, Ga 2p or Zn 2p shell and out of the cell, while the valence electrons relax, without spin, and the atoms and the other core electrons are held. That cost less the 1s level's depth is set against its mean over eight O, or two atoms of that metal, drawn at random from the perfect cell, and the difference is added to the initial-state shift. A defect's cell is aligned with the perfect one on the levels of the half of the atoms that lie furthest from the defect. The atoms described are any hydroxyl's O, the nearest metal to any H on metal and, where electrons are trapped, the nearby metal or pair of metals whose spheres gain most s electrons in r²SCAN. Beside an H, those must also match the metals that hold the electrons in our DFT code. If that leaves no O or no metal, the most changed one is added, which is that within 4 Å whose 1s level the defect moves most, up or down. In, Ga and Zn count as bonded to O within 2.65, 2.35 and 2.5 Å, and to H within 2.45, 2.2 and 2.25, and H to O within 1.3.", "film's_making": "The film is modelled by 8 cubic, periodic and stoichiometric cells of 168 atoms, with no surface and no hydrogen of their own. A learned potential cooled each from a melt, at 10 K/ps from 1,900 to 700 K, in a swollen box that it then released, which left it less dense, with wider voids. r²SCAN relaxed the cells to zero pressure, though a cube keeps a shear stress of about 1 GPa, and aged them: it put a vacancy (neutral, and +2) or a proton at each O, or a hydride beside each metal atom, relaxed, undid that and relaxed again, and kept any form that was over 0.04 eV lower with no O–O or metal–metal bond. A wider search can still find lower ones. A sputtered or ALD film isn't made so, and its structure may differ.", "known_errors": "An initial-state shift can have the wrong sign beside a defect: in our first 450 or so defects, r²SCAN's hole added 0.4 to 1.0 eV at a hydroxyl, and took 0.3 to 1.0 eV from a metal with trapped electrons, 0.2 ± 0.1 from a hydride's metal and 0.1 ± 0.2 from an O beside a vacancy. Beside a charged defect that was alone, with no free carriers, the shifts would be roughly 0.2 eV higher for each positive charge and lower for each negative one, which can be 100% of them, and that isn't added. The few drawn atoms leave the zero of the shifts with a hole unsure by about 0.04 eV, or 8% of a shift of 0.5 eV. In five defects' cells, a cutoff of 600 eV or four k-points moved r²SCAN's shifts by at most 0.01 eV, or 2% of their mean size. Between gases, such shifts were within about 5% of those of PySCF with all electrons, though each metal had only two or three gases. No larger cell was tried, and no second code has repeated a film.", "lab_check": "Against hydroxyls' measured O 1s shifts in eight crystalline hydroxides and oxyhydroxides, r²SCAN's were 14% (0.16 eV) off on average, mostly too small, which passes our bar of 25%. LAK's and HSE06's were 12% off. In amorphous InGaZnO₄, ZnGa₂O₄ and ZnAl₂O₄, seven separations of O 1s from a metal's line, less the same in that metal's own oxide, were 92% (0.23 eV) off in r²SCAN, which misses that bar, though the sources themselves scatter by 0.1 to 0.3 eV. The shifts of metal–metal bonds in GaSe and InSe had the right sign and were 33% too small, but are too few for a test. No shift at a vacancy or a hydride was checked.", "series": "XPS shifts: oxygen vacancies in amorphous InGaZnO₄ of low density (4.75 g/cm³)", "cell": {"name": "cell 6, site 84", "atoms_with_no_defect": "In24 Ga24 Zn24 O96", "side_Å": 13.84, "film's_density_g/cm³": 4.75}, "charge": "0", "metals_about_the_vacant_site_in_the_perfect_film": "InGa2Zn", "atoms_within_4_Å_of_the_defect_or_described_below,_by_their_numbers_in_this_cell,_xyz_in_Å": "the vacant site: 0.00 0.00 0.00; Ga 35: -0.91 -0.98 0.89; In 14: 1.28 1.27 1.16; Ga 28: 1.57 -0.74 -1.30; O 158: 0.58 0.27 -2.37; Zn 61: -1.91 1.60 0.15; O 115: 2.63 -0.01 0.13; O 81: -0.64 2.05 1.67; O 159: -2.55 0.16 1.31; O 142: 1.33 2.47 -0.72; O 166: 0.88 -2.50 -1.16; Ga 26: 0.20 2.01 -2.14; O 140: -1.81 -2.39 0.03; O 103: -0.62 -1.86 2.54; O 83: -1.51 2.49 -1.54; O 100: 1.72 0.07 2.95; Zn 58: -0.31 -3.65 -0.20; Ga 25: 0.37 -0.91 3.75; In 8: -1.89 1.21 3.22", "about_this_form": ["In r²SCAN this form's highest filled level lies 0.3 to 0.7 eV under the conduction edge. ", "Ga 28 gains under 0.2 e of Bader charge in our DFT code's r²SCAN, or a tenth of the two trapped electrons, so it isn't counted as sharing them."], "atoms": [{"line": "O 1s of atom 158", "is": "the most changed O within 4 Å", "neighbours_(and_how_many_O_each_metal_has)": "Ga at 1.77 Å (4 O), Ga at 1.79 Å (4 O)", "from_the_defect_Å": 2.46, "in_the_perfect_film": "Ga at 1.85 Å (5 O), Ga at 1.85 Å (4 O), Zn at 2.08 Å (4 O)", "moved_from_there_Å": 0.69, "initial-state_shift_in_r²SCAN_eV": -1.08, "of_which_the_change_from_the_perfect_film_eV": -0.41, "shift_with_the_hole_eV": {"r²SCAN": -0.93, "LAK": -0.95, "HSE06": -0.97}}, {"line": "Ga 2p of atom 35", "is": "a metal with a share of the trapped electrons", "neighbours": "O at 1.88, 1.89 and 2.04 Å; nearest metal Zn at 2.87 Å", "from_the_defect_Å": 1.6, "in_the_perfect_film": "O at 1.82, 1.83, 1.84 and 1.91 Å; nearest metal Zn at 2.86 Å", "moved_from_there_Å": 0.26, "s_electrons_gained_in_r²SCAN": 0.15, "initial-state_shift_in_r²SCAN_eV": -0.11, "of_which_the_change_from_the_perfect_film_eV": -0.17, "shift_with_the_hole_eV": {"r²SCAN": -0.88, "LAK": -0.87, "HSE06": -0.95}}, {"line": "Ga 2p of atom 28", "is": "a metal that gains s electrons but holds little of the trapped ones", "neighbours": "O at 1.77, 1.89, 1.90 and 1.92 Å; nearest metal Ga at 2.70 Å", "from_the_defect_Å": 2.16, "in_the_perfect_film": "O at 1.85, 1.94, 1.96, 1.96 and 2.02 Å; nearest metal Ga at 2.77 Å", "moved_from_there_Å": 0.17, "s_electrons_gained_in_r²SCAN": 0.05, "initial-state_shift_in_r²SCAN_eV": -0.27, "of_which_the_change_from_the_perfect_film_eV": 0.06, "shift_with_the_hole_eV": {"r²SCAN": -0.39, "LAK": -0.42, "HSE06": -0.41}}], "other_atoms_within_4_Å": {"columns": "the atom (and its neighbours), its distance from the defect in Å, its initial-state shift in r²SCAN, and the change in that from the perfect film, in eV", "rows": ["In 14 (5 O, was 6 O) 2.14 0.09 0.36", "Zn 61 (4 O, was 5 O) 2.50 0.52 0.23", "O 115 (InGa2) 2.63 0.23 0.35", "O 81 (In3Zn) 2.72 0.14 0.04", "O 159 (InGaZn2) 2.87 0.53 -0.18", "O 142 (InGa2) 2.90 -0.19 0.06", "O 166 (Ga2Zn) 2.90 -0.32 0.00", "Ga 26 (4 O) 2.94 -0.43 -0.09", "O 140 (Ga2Zn) 2.99 -0.04 -0.35", "O 103 (InGa2) 3.20 -0.41 -0.36", "O 83 (InGaZn2) 3.30 0.48 -0.01", "O 100 (In2Ga) 3.42 0.12 -0.04", "Zn 58 (4 O) 3.67 -0.38 -0.20", "Ga 25 (4 O) 3.88 -0.25 -0.15", "In 8 (5 O) 3.92 0.11 -0.05"]}, "initial-state_shifts_in_r²SCAN_of_the_cell's_95_O": {"mean_change_from_the_perfect_film_of_the_10_within_4_Å_eV": -0.09, "greatest_eV": {"here": 1.13, "at_the_same_sites_in_the_perfect_film": 1.05}, "number_over_+0.8_eV": {"here": 2, "at_the_same_sites_in_the_perfect_film": 2}}, "mean_seconds_for_one_hole_on_16_vCPUs,_with_the_last_two_starting_from_r²SCAN's_orbitals": {"the start in PBEsol": 283, "r²SCAN": 417, "LAK": 486, "HSE06": 2750}, "run_times": ["r²SCAN ground state, with core levels and field gradients, in VASP, 2 runs (167 to 168 atoms): 737 to 1,453 s each on 16 vCPUs (Intel Xeon).", "single points with a core hole in r²SCAN, then LAK, then HSE06, in VASP, 3 runs (167 atoms): 3,380 to 4,274 s each on 16 vCPUs (AMD EPYC, Intel Xeon).", "LAK ground state, with core levels and field gradients, in VASP (167 atoms): 1,209 s on 16 vCPUs (AMD EPYC).", "HSE06 ground state, with core levels and field gradients, in VASP (167 atoms): 3,090 s on 16 vCPUs (Intel Xeon)."]}